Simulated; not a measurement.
{"formula": "CdAl4As4Se", "space_group": "R3m", "property": "surface energy and band edges", "of": {"face": "(0 1 -1 20)", "terminations": ["Se, with CdAl4As4 at 0.24 Å beneath it as cut", "CdAl4As4, with Se at 0.24 Å beneath it as cut"]}, "method": {"name": "r²SCAN on a slab, with HSE06 for the band edges that are marked so", "program": "dft", "known_error": "In our tests on ten faces, ionisation energies were on average 0.4 eV off in HSE06 and 0.8 in r²SCAN, and up to 1.1 and 1.7 too low (MgO), and seven faces' affinities 0.3 and 0.4 eV off on average, and up to 0.9 and 1.2; the surface energy is untested."}, "notes": ["The band edges are the crystal's own, and leave out the face's states in the gap, which either side may hold.", "The cut breaks 6.0 Al–As (2.46 to 2.47 Å), 0.9 Al–Se (2.40 Å), 0.9 Cd–As (2.58 Å) and 0.9 Cd–Se (2.65 Å) bonds per nm², for the two new faces together.", "The slab's two sides differ, so its energy and stress are their means, and any pair of numbers is in the order of the terminations.", "The slab is bare and stoichiometric. A learned potential (PET-OMat) chose its cut and starting positions, from which r²SCAN relaxed it, with its middle held. A reconstruction may have been missed.", "The remaining notes are on the crystal's structure and ground state.", "The gap in r²SCAN is typically 20 to 30% too narrow, by our tests."], "structure": {"cell": {"a": 4.05, "c": 50.354}, "sites": [["Cd", "3a", 0, 0, 0], ["Al", "3a", 0, 0, 0.1964], ["Al", "3a", 0, 0, 0.4], ["Al", "3a", 0, 0, 0.5944], ["Al", "3a", 0, 0, 0.7982], ["As", "3a", 0, 0, 0.0512], ["As", "3a", 0, 0, 0.2455], ["As", "3a", 0, 0, 0.4491], ["As", "3a", 0, 0, 0.8473], ["Se", "3a", 0, 0, 0.642]], "relaxed_in": "r²SCAN", "starting_structure": "a calculated one, made by putting other elements into a structure from the Materials Project or the Crystallography Open Database and relaxing it with the learned potential PET-OMat", "slab": {"atoms": 80, "thickness_A": 16.4, "surface_cell": {"a": 4.05, "b": 28.78, "gamma": 90.0}}}, "values": {"mean_surface_energy_J_per_m2": 0.75, "ionisation_energy_eV": [5.73, 5.44], "electron_affinity_eV": [3.79, 3.5], "ionisation_energy_hse06_eV": [5.92, 5.64], "electron_affinity_hse06_eV": [3.69, 3.4], "filled_surface_states_above_valence_top_eV": 0.29, "empty_surface_states_below_conduction_bottom_eV": 0.57, "mean_tensile_surface_stress_averaged_over_directions_N_per_m": 0.5, "outer_atoms_move_out_from_slab_middle_A": [{"Se": 0.3}, {"Al": -0.47, "As": 0.19, "Cd": -0.63}]}, "ground_state": {"method": "r²SCAN", "program": "dft", "energy_above_hull_meV_per_atom": 11, "magnetic_order": "none"}, "run_times": {"this_property": ["The learned potential PET-OMat, first guess at the structure, which DFT may not use (10 atoms): 8 s on 4 vCPUs (Intel Xeon).", "The learned potential PET-OMat, screening and relaxations of candidate slabs, 5 runs (at most 128 atoms): from 35 s (1 face) to 7.0 min (14 faces) on 16 vCPUs, summing to 11 min.", "r²SCAN relaxation in a fixed cell, 4 runs (cell with vacuum): from 28 s (60 atoms, 3 k-points, 4 steps) to 98 s (80 atoms, 6 k-points, 5 steps) on 16 vCPUs (AMD EPYC), summing to 3.9 min.", "r²SCAN single point, 23 runs: from 22 s (50 atoms, 4 k-points, cell with vacuum) to 12 min (100 atoms, 28 k-points, cell with vacuum) on 16 vCPUs, summing to 47 min.", "r²SCAN single point, 9 runs: from 15 s (10 atoms, 72 k-points) to 50 s (60 atoms, 2 k-points, cell with vacuum) on 4 vCPUs (AMD EPYC), summing to 4.1 min.", "r²SCAN single point with band energies, 2 runs (cell with vacuum): 2.6 min (90 atoms, 6 k-points, bands at 17 k-points) and 2.8 min (80 atoms, 7 k-points, bands at 15 k-points) on 16 vCPUs (AMD EPYC).", "r²SCAN single point with band energies, 2 runs (10 atoms, bands at 1 k-point): 7 s (49 k-points) and 7 s (25 k-points) on 4 vCPUs (AMD EPYC).", "HSE06 single point with band energies (10 atoms, 49 k-points, bands at 1 k-point): 20 s on 16 vCPUs (AMD EPYC).", "HSE06 single point, 2 runs (cell with vacuum): 1.9 min (60 atoms, 2 k-points) and 3.0 min (50 atoms, 4 k-points) on 16 vCPUs (AMD EPYC).", "Together these used 20 vCPU-hours.", "These runs were for 8 cuts of its faces together."]}}